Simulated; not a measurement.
{"formula": "Hf3ZrCo2", "space_group": "Pmc2_1", "property": "orbital make-up of the electronic states", "method": {"name": "r²SCAN, with Löwdin's projections of the states", "program": "our DFT code", "known_error": "In our tests on 61 crystals, our DFT code and VASP agreed within 0.05 eV on a centre and 1 point on a share nine times in ten, but another choice of orbitals often changes a share by 10 to 60% of itself, and typically moves a centre by 0.1 eV, or by 0.3 for an early metal's d and 0.7 for a metal's p."}, "notes": ["Our DFT code projects the states on free atoms' orbitals, made orthogonal by Löwdin's method, and our own script averages over energy, so counts and shares are approximate.", "A shell's centre is the mean energy of the middle 80% of its filled states, over all its element's atoms, and its marks are the means around their 10% and 90% points. Its count includes its share of the bonds, so a formally empty shell has one too.", "Energies are from the Fermi level, and states are counted down to −12 eV, or −17 for Hf 5d and Zr 4d. A shell may have gaps between its marks, so its centre is a mean and needn't be a level. Weight in a distant band can pull a mark far out, and the centre too.", "Densities of states are of both spins, and are converged to about 5%, except beside narrow peaks and in dips. Those at the Fermi level are averaged over about 0.1 eV, so beside a steep edge they take in its tail.", "The rest of the states lies in shells that aren't named, such as most elements' outer s, or in no orbital, as between the atoms. Most metals' empty p shells aren't projected on, so their neighbours' counts and shares take in part of that weight.", "These states are calculated without spin–orbit coupling, which would split Hf 5d.", "The remaining notes are on the crystal's structure and ground state.", "r²SCAN puts the magnetic metals Cr, Fe and Co too low in energy beside many of their compounds, so one that has been made can seem unstable, most of all where that element is among its competing phases."], "values": {"filled_shells": {"Hf 5d": {"electrons_per_atom": 3.1, "centre_eV": -2.1, "lower_mark_eV": -3.8, "upper_mark_eV": -0.5}, "Zr 4d": {"electrons_per_atom": 3.1, "centre_eV": -2.03, "lower_mark_eV": -3.7, "upper_mark_eV": -0.4}, "Co 3d": {"electrons_per_atom": 7.9, "centre_eV": -1.93, "lower_mark_eV": -2.9, "upper_mark_eV": -1.1}}, "states_at_the_fermi_level_per_eV_per_atom": 0.76, "mean_states_per_eV_per_atom_in_ranges_from_the_fermi_level": {"−1.5 to 0 eV": 0.92, "−0.3 to 0 eV": 0.73, "0 to 0.3 eV": 0.67, "0 to 1.5 eV": 1.0}, "shares_at_the_fermi_level_percent": {"Hf 5d": 42, "Co 3d": 24, "Zr 4d": 16, "the rest": 18}, "states_at_the_fermi_level_per_eV_per_atom_of_its_element": {"Hf 5d": 0.64, "Zr 4d": 0.72, "Co 3d": 0.55}}, "structure": {"cell": {"a": 4.387, "b": 7.799, "c": 6.338}, "sites": [["Hf", "2a", 0, 0.077, 0], ["Hf", "2a", 0, 0.335, 0.366], ["Hf", "2b", 0.5, 0.1629, 0.66], ["Zr", "2b", 0.5, 0.4191, 0.0251], ["Co", "2a", 0, 0.3328, 0.7658], ["Co", "2b", 0.5, 0.1633, 0.2591]], "relaxed_in": "r²SCAN", "starting_structure": "a calculated one from the Alexandria database"}, "ground_state": {"method": "r²SCAN", "program": "our DFT code", "energy_above_hull_meV_per_atom": 68, "magnetic_order": "none"}, "notes_on_the_results": {"notes": ["Within 1.5 eV of the Fermi level the density of states, per eV and atom and averaged over about 0.1 eV, is highest (1.89) at +1.15 eV. Within 1.5 eV of the Fermi level it is lowest (0.26) at +0.50 eV."]}, "run_times": {"this_property": ["Our DFT code, r²SCAN single point with density of states (12 atoms, 240 k-points, 1,485-point k-mesh for the density of states): 1.8 min on 16 vCPUs (AMD EPYC)."]}}